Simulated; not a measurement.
{"formula": "Ba4Pd3Cu", "space_group": "Pmm2", "property": "Bader charges", "method": {"name": "r²SCAN, with Bader's analysis of the density", "program": "our DFT code", "known_error": "In our tests on over 100 crystals, our DFT code's and VASP's mean charges of an element differed by 0.01 e in the median, and by about 0.3 e at most, in perchlorates, where our DFT code's match a calculation with all the electrons."}, "notes": ["Sites are numbered by element in the order of the structure's list, and are given only where an element's atoms differ by 0.05 e or more.", "A Bader charge is not an oxidation state: in a salt it's usually smaller, and in an alloy it also counts how the atoms share the space.", "Our own script averages the atoms' charges, and gives any maximum of the density on a bond between two like atoms of a non-metal or metalloid to those atoms.", "Electrons between the atoms, as in an electride, count as an atom's unless the density has a maximum there."], "values": {"mean_charges_e": {"Ba": 1.12, "Pd": -1.23, "Cu": -0.8}, "charges_of_unlike_sites_e": {"Pd1": -1.21, "Pd2": -1.21, "Pd3": -1.27}, "mean_basin_volumes_Å3": {"Ba": 30.5, "Pd": 32.9, "Cu": 28.3}}, "structure": {"cell": {"a": 4.46, "b": 4.671, "c": 11.955}, "sites": [["Ba", "1a", 0, 0, 0], ["Ba", "1b", 0, 0.5, 0.2818], ["Ba", "1c", 0.5, 0, 0.5039], ["Ba", "1d", 0.5, 0.5, 0.77], ["Pd", "1a", 0, 0, 0.7117], ["Pd", "1b", 0, 0.5, 0.565], ["Pd", "1c", 0.5, 0, 0.1921], ["Cu", "1d", 0.5, 0.5, 0.0868]], "relaxed_in": "r²SCAN", "starting_structure": "a calculated one from the Alexandria database"}, "ground_state": {"method": "r²SCAN", "program": "our DFT code", "energy_above_hull_meV_per_atom": 19, "magnetic_order": "none"}, "run_times": {"this_property": ["Our DFT code, r²SCAN single point with Bader charges (8 atoms, 336 k-points): 52 s on 4 vCPUs (AMD EPYC)."]}}